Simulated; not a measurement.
{"formula": "ZrAl", "space_group": "Cmcm", "property": "relaxed structure and formation energy", "method": {"name": "r²SCAN", "program": "dft", "known_error": "On alloys and other crystals with few anions or none in our tests, it missed measured formation enthalpies by 0.05 eV per atom and volumes by 1.5% on average. Its competing phases and elements may have used any of our builds. Put on one zero, their energies agreed within 0.13 meV per atom in nine of ten, but about one magnetic run in fifty ended in another state."}, "notes": ["The hull is built from a list of measured and predicted phases of these elements, in the same method. Most of those were relaxed by a learned potential and then loosely by DFT, which in a few left the potential's cell as it was.", "In our tests the cohesive energies of 22 transition metals missed by 0.4 eV per atom on average, and a compound carries its elements' errors in proportion.", "The states at the Fermi level are averaged over about 0.1 eV.", "A crystal with this formula and space group has been made, but this one began from another, predicted structure, and needn't have the same arrangement of atoms.", "The formation energy is relative to ω-Zr (lower in r²SCAN than its usual form) and fcc Al."], "caution": "Some of these results are doubtful; see the notes after them.", "values": {"formation_energy_eV_per_atom": -0.52, "energy_above_hull_meV_per_atom": 22, "cohesive_energy_eV_per_atom": 5.16, "band_gap_eV": 0.0, "states_at_fermi_level_per_eV_per_atom": 0.58, "unenhanced_sommerfeld_coefficient_mJ_per_K2_per_mol_of_atoms": 1.37, "density_g_per_cm3": 5.0, "volume_Å3_per_atom": 19.63, "magnetic_order": "none", "dimensions_of_bonding": 3, "is_polar": false, "nearest_neighbours_Å": {"Al–Al": 2.64, "Zr–Al": 2.89}, "neighbours": {"Zr": "7 Al (4 at 2.89, 1 at 2.94 and 2 at 3.02 Å) and 6 Zr at 3.37 Å", "Al": "2 Al at 2.64 Å and 7 Zr (4 at 2.89, 1 at 2.94 and 2 at 3.02 Å)"}, "lowest_mixture_of_other_formulas": [{"formula": "Zr6Al7", "space_group": "R-3m", "share_of_atoms": 0.65, "formation_energy_eV_per_atom": -0.558, "structure_is_by_analogy": true}, {"formula": "Zr4Al3", "space_group": "P6/mmm", "share_of_atoms": 0.35, "formation_energy_eV_per_atom": -0.512, "structure_is_from": "the Materials Project"}], "energy_above_that_mixture_meV_per_atom": 22}, "measured": ["Measured: band gap 0 eV (metallic, no gap).", "Measured: density 5.022 g/cm³ (X-ray density).", "Measured: formation enthalpy -85 kJ/mol.", "Measured: formation enthalpy -106 kJ/mol (Knudsen effusion)."], "structure": {"cell": {"a": 3.369, "b": 10.904, "c": 4.274}, "sites": [["Zr", "4c", 0, 0.1592, 0.25], ["Al", "4c", 0, 0.4289, 0.25]], "relaxed_in": "r²SCAN", "before_relaxation": {"source": "a guess, made by putting other elements into a known structure and scaling its cell", "space_group": "Cmcm", "cell": {"a": 4.074, "b": 10.479, "c": 3.842}, "sites": [["Zr", "4c", 0, 0.1443, 0.25], ["Al", "4c", 0, 0.4303, 0.25]]}}, "notes_on_the_results": {"notes": ["DFT reaches this structure both by itself and after a learned potential has taken the relaxation's first steps. No distortion of lower symmetry was looked for, except any that an order of spins or orbitals brings, so the crystal may be unstable against one.", "The crystal's relaxation moved far from the starting structure.", "Learned potentials relaxed some other structures of this formula and put them higher, and DFT didn't calculate them, so one may still be lower. The nearest are in space groups P4/mmm and I4_1/amd, and are estimated to lie about 30 and 40 meV per atom higher.", "The relaxed crystal is itself among the listed phases, one from the Materials Project, and the Materials Project or the COD lists a sample in its space group.", "No lower state came from starting with parallel or opposed spins."]}, "run_times": {"relaxation_and_ground_state": ["The learned potential PET-MAD, first guess at the structure, which DFT may not use (4 atoms): 12 s on 4 vCPUs (AMD EPYC).", "r²SCAN single point, 10 runs: from 4 s (4 atoms, 384 k-points, light settings) to 11 s (8 atoms, 192 k-points, spin-polarised, light settings) on 4 vCPUs (AMD EPYC), summing to 76 s.", "r²SCAN single point (8 atoms, 192 k-points, spin-polarised, light settings): 6 s on 16 vCPUs (AMD EPYC).", "r²SCAN relaxation, 4 runs (4 atoms): from 7 s (200 k-points, 4 steps) to 15 s (480 k-points, 9 steps) on 4 vCPUs (AMD EPYC), summing to 43 s.", "r²SCAN relaxation (4 atoms, 2,560 k-points, 6 steps): 14 s on 16 vCPUs (AMD EPYC).", "r²SCAN single point with band energies (4 atoms, 576 k-points, bands at 428 k-points): 11 s on 4 vCPUs (AMD EPYC).", "Together these used 15 vCPU-minutes."]}}